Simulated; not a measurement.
{"conductor": "Co (hcp)", "space_group": "P6_3/mmc (194)", "shape": "a free-standing (0001) film", "atoms_in_the_bare_cut's_repeat": "Co5", "nominal_thickness_nm_at_PBEsol's_lattice": 0.99, "series": ["The (0001) films of Co (hcp)", "Conductors' bare films of about 1.15 nm in thickness"], "about": "The ballistic conductance counts the channels that are open along the current, with the atoms at rest. It's the most that this perfect periodic structure could pass, with ideal contacts, and isn't a resistivity: a real line conducts far less once it's longer than a mean free path, and roughness can scatter its surface's states most.", "method": "Plane-wave PAW DFT in VASP, in PBEsol, r²SCAN and RPBE, at 450 eV, with the datasets Co, about 15 Å of vacuum and no dipole correction. The structure is PBEsol's, and in r²SCAN and RPBE it's scaled evenly to that method's own bulk volume, without being relaxed again. The self-consistent run, which gives the work function, has a Gaussian smearing of 0.06 eV, and k-points that span 60 Å or more. In its fixed potential we took the bands and their slopes at 1616 k-points in PBEsol, on a mesh that is 3 times as fine near the Fermi level. Our own script then continued each level linearly across its cell of that mesh, found the chemical potential at 300 K, and averaged the number of open channels over the electrons' energies. The bulk's values are calculated likewise, along the same direction. The nominal thickness is that of a layer that holds the conductor's atoms at the bulk's mean volume for an atom. The excess energy is at 0 K, over as much of the bulk crystal as its atoms make. 1 fΩ m² is 10⁻¹⁵ Ω m², and one quantum is 77.5 µS.", "structure_found_by": "It's a flat cut through the crystal. It keeps PBEsol's bulk lattice along its plane, in the shortest repeat. PBEsol relaxed all its atoms, both as cut and from a shaken start with no symmetry. The shaken one ended no lower, to within 4 meV, so PBEsol then relaxed the other. Longer repeats and other packings weren't searched, so it needn't be the lowest form, and a real film might reconstruct or break up. PBEsol's relaxation has 0.1 eV of smearing, and k-points that span 40 Å or more. With those it also tried a start with parallel moments and one with mixed signs. As in the bulk, it was relaxed with moments, and the lowest state was kept. The other methods start from its moments. Each method's final run also started from larger moments, whose state is taken, with no further relaxation, if it's over 3 meV lower. Another magnetic order may be lower still.", "tests": "Our sums gave free electrons' exact conductance within 1% in one, two and three dimensions, but they can miscount at a node or a small gap, usually upwards, unless the mesh there is very fine. Several metals' bulk conductances are within about 1% of those that a second code, our DFT code, gave by another method, and CoSi's and CuAl2's within 3%. A finer mesh moved most tested bulks' by at most about 1%. In seven films, of Cu, Ru, Mo, NiAl, MoP, CoSi and NbAs, a cutoff of 600 eV, 5 Å more vacuum, denser k-points or a finer mesh for the bands moved r²SCAN's conductance by at most 1.1%, its excess energy by 0.4% and its work function by 0.03 eV (0.7%). ", "lab_check": "The conductance hasn't been checked against measurements. The work functions missed our check, on 24 clean faces of ten elements, in films of 1.5 nm or more, against Derry, Kern and Worth's recommended values (as arXiv:1902.07811 quotes them). On average r²SCAN's were 0.28 eV (5.9%) off, PBEsol's 0.20 eV (4.2%) and RPBE's 0.41 eV (8.7%), mostly too low, where our mark was 5%. Their changes between faces were 38 to 43% off, against a mark of 35%, though about 89% had the right sign.", "doubts": ["Some of these results are doubtful; see the notes after them."], "results": {"PBEsol": {"ballistic_conductance_along": {"[11-20]": {"in_quanta_of_2e2_over_h_per_nm_of_width": 16.2, "per_area_of_the_cross_section_per_fOhm_m2": 1.27, "the_bulk's_per_fOhm_m2": 1.12, "over_the_bulk's": 1.14, "quanta_with_the_chemical_potential_shifted_by_eV": {"-0.2": 16.1, "-0.1": 16.6, "+0.1": 15.8, "+0.2": 16.3}, "percent_in_the_up_spin": 41, "conductivity_over_the_bulk's_if_all_states_had_one_lifetime": 1.17}, "[1-100]": {"in_quanta_of_2e2_over_h_per_nm_of_width": 15.8, "per_area_of_the_cross_section_per_fOhm_m2": 1.24, "the_bulk's_per_fOhm_m2": 1.09, "over_the_bulk's": 1.14, "quanta_with_the_chemical_potential_shifted_by_eV": {"-0.2": 15.7, "-0.1": 16.4, "+0.1": 15.2, "+0.2": 15.6}, "percent_in_the_up_spin": 40, "conductivity_over_the_bulk's_if_all_states_had_one_lifetime": 1.17}}, "density_of_states_at_the_chemical_potential_per_eV_and_atom_of_the_conductor": 1.09, "the_bulk's_density_of_states": 0.832, "work_function_eV": 5.09, "excess_energy_eV_per_atom": 0.331, "excess_energy_per_nominal_surface_J_m2": 2.54, "moments_in_the_atoms'_spheres_muB": {"least": 1.55, "most": 1.69, "sum": 8.13}}, "r²SCAN": {"lengths_scaled_by": 1.0093, "ballistic_conductance_along": {"[11-20]": {"in_quanta_of_2e2_over_h_per_nm_of_width": 15.4, "per_area_of_the_cross_section_per_fOhm_m2": 1.19, "the_bulk's_per_fOhm_m2": 1.06, "over_the_bulk's": 1.12, "quanta_with_the_chemical_potential_shifted_by_eV": {"-0.2": 13.8, "-0.1": 15.1, "+0.1": 15.1, "+0.2": 14.9}, "percent_in_the_up_spin": 48, "conductivity_over_the_bulk's_if_all_states_had_one_lifetime": 1.16}, "[1-100]": {"in_quanta_of_2e2_over_h_per_nm_of_width": 14.9, "per_area_of_the_cross_section_per_fOhm_m2": 1.15, "the_bulk's_per_fOhm_m2": 1.03, "over_the_bulk's": 1.12, "quanta_with_the_chemical_potential_shifted_by_eV": {"-0.2": 13.3, "-0.1": 14.7, "+0.1": 14.5, "+0.2": 14.2}, "percent_in_the_up_spin": 46, "conductivity_over_the_bulk's_if_all_states_had_one_lifetime": 1.16}}, "density_of_states_at_the_chemical_potential_per_eV_and_atom_of_the_conductor": 0.864, "the_bulk's_density_of_states": 0.786, "work_function_eV": 4.95, "excess_energy_eV_per_atom": 0.297, "excess_energy_per_nominal_surface_J_m2": 2.24, "moments_in_the_atoms'_spheres_muB": {"least": 1.82, "most": 1.89, "sum": 9.26}}, "RPBE": {"lengths_scaled_by": 1.0247, "ballistic_conductance_along": {"[11-20]": {"in_quanta_of_2e2_over_h_per_nm_of_width": 16.1, "per_area_of_the_cross_section_per_fOhm_m2": 1.23, "the_bulk's_per_fOhm_m2": 1.07, "over_the_bulk's": 1.15, "quanta_with_the_chemical_potential_shifted_by_eV": {"-0.2": 14.9, "-0.1": 15.9, "+0.1": 15.2, "+0.2": 15.7}, "percent_in_the_up_spin": 42, "conductivity_over_the_bulk's_if_all_states_had_one_lifetime": 1.17}, "[1-100]": {"in_quanta_of_2e2_over_h_per_nm_of_width": 15.6, "per_area_of_the_cross_section_per_fOhm_m2": 1.19, "the_bulk's_per_fOhm_m2": 1.04, "over_the_bulk's": 1.15, "quanta_with_the_chemical_potential_shifted_by_eV": {"-0.2": 14.5, "-0.1": 15.5, "+0.1": 14.7, "+0.2": 15.0}, "percent_in_the_up_spin": 41, "conductivity_over_the_bulk's_if_all_states_had_one_lifetime": 1.17}}, "density_of_states_at_the_chemical_potential_per_eV_and_atom_of_the_conductor": 1.18, "the_bulk's_density_of_states": 0.903, "work_function_eV": 4.71, "excess_energy_eV_per_atom": 0.259, "excess_energy_per_nominal_surface_J_m2": 1.89, "moments_in_the_atoms'_spheres_muB": {"least": 1.66, "most": 1.75, "sum": 8.52}}}, "agreement_on_the_conductance_per_area": {"[11-20]": {"range_across_methods_as_percent_of_their_mean": 6, "it_is": "above the bulk's in every method"}, "[1-100]": {"range_across_methods_as_percent_of_their_mean": 7, "it_is": "above the bulk's in every method"}}, "inside_the_film": {"about": "In PBEsol. The shares of the conductance along [11-20] weigh each state by its projections on the atoms' spheres, which favour d orbitals.", "layers": 5, "spacings_of_the_top_layers_in_the_bulk_and_here_A": [[1.981, 1.926], [1.981, 1.994], [1.981, 1.994]], "percent_of_the_conductance_by_layer_from_the_top": [["Co", 22.2], ["Co", 16.0], ["Co", 23.6], ["Co", 16.0], ["Co", 22.2]]}, "structure_in_PBEsol": {"repeat_A": [[2.454, 0.0, 0.0], [1.227, 2.1252, 0.0]], "currents'_directions": {"[11-20]": [1.0, 0.0, 0.0], "[1-100]": [0.0, -1.0, 0.0]}, "atoms_A": [["Co", 1.227, 0.708, 7.53], ["Co", 2.454, 1.417, 9.456], ["Co", 1.227, 0.708, 11.45], ["Co", 2.454, 1.417, 13.444], ["Co", 1.227, 0.708, 15.37]], "their_moments_muB": [1.69, 1.61, 1.55, 1.61, 1.69]}, "notes_on_the_results": {"doubts": ["A start with moments didn't settle or gave no result, so a lower magnetic state may be missed."]}, "run_times": ["PBEsol relaxation of a bulk crystal, in VASP, 2 runs (2 atoms): 19 to 57 s each on 16 vCPUs (AMD EPYC).", "PBEsol bands of a bulk crystal, in VASP (2 atoms): 169 s on 16 vCPUs (AMD EPYC).", "r²SCAN relaxation of a bulk crystal, in VASP, 2 runs (2 atoms): 47 to 175 s each on 16 vCPUs (AMD EPYC).", "r²SCAN bands of a bulk crystal, in VASP (2 atoms): 511 s on 16 vCPUs (AMD EPYC).", "RPBE relaxation of a bulk crystal, in VASP, 2 runs (2 atoms): 31 to 58 s each on 16 vCPUs (AMD EPYC).", "RPBE bands of a bulk crystal, in VASP (2 atoms): 154 s on 16 vCPUs (AMD EPYC).", "PBEsol relaxation of a film, in VASP, 3 runs (5 atoms): 127 to 407 s each on 16 vCPUs (AMD EPYC).", "PBEsol single point of a film, in VASP, 4 runs (5 atoms): 73 to 1,128 s each on 16 vCPUs (AMD EPYC, Intel Xeon).", "PBEsol bands of a film, in VASP (5 atoms): 804 s on 16 vCPUs (Intel Xeon).", "PBEsol single point of a bulk crystal, in VASP (2 atoms): 36 s on 16 vCPUs (AMD EPYC).", "r²SCAN bands of a film, in VASP (5 atoms): 1,523 s on 16 vCPUs (AMD EPYC).", "r²SCAN single point of a film, in VASP (5 atoms): 521 s on 16 vCPUs (Intel Xeon).", "r²SCAN single point of a bulk crystal, in VASP (2 atoms): 75 s on 16 vCPUs (AMD EPYC).", "RPBE bands of a film, in VASP (5 atoms): 842 s on 16 vCPUs (AMD EPYC).", "RPBE single point of a film, in VASP (5 atoms): 107 s on 16 vCPUs (Intel Xeon).", "RPBE single point of a bulk crystal, in VASP (2 atoms): 36 s on 16 vCPUs (AMD EPYC)."]}